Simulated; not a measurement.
{"step": "CH3NCH* → CH3NC* + H*", "face": "Ru(0001)", "about": "Part of a network of reactions for the thermal atomic layer deposition of Ru on itself. The slab was cut from the crystal at rev-vdW-DF2's lattice (a = 2.711, c = 4.276 Å), and is 6.4 Å thick, with its lowest 50% of atoms held. In rev-vdW-DF2's tests of this slab with Cl, CO and an adatom, a finer k-mesh than the energies' moved an energy of adsorption by up to 0.01 eV (0.5%), a wider cell (where the site was the same) by 0.01 eV (0.6%), and more held layers by 0.07 eV (3.3%), where the percentages are of those energies' mean size.", "method": "Plane-wave PAW DFT in our DFT code. rev-vdW-DF2 made the structures and vibrations, from starts that learned potentials proposed, and r²SCAN+rVV10, optB88-vdW and RPBE are single points on those structures. optB88-vdW is close kin to rev-vdW-DF2, so their agreement shows little, and RPBE has no dispersion, so it binds large fragments too weakly. A star marks what is adsorbed. Each fragment is alone in its cell on a clean face, where a film that grows is crowded and rough. Energies are electronic, with no zero-point energy unless they say so. The slab is Ru64, with its lowest 32 atoms held, in a cell of 1.02 nm² by 22.5 Å, with a dipole correction. Its k-mesh is 2×2 shifted for structures and 3×3 shifted for energies, which are extrapolated from a Gaussian smearing of 0.2 eV. Each energy had a search for lower electronic states. rev-vdW-DF2's also tested for a magnet, and the other methods have spin only where it found one. Wavenumbers are with the slab held still, so by the reduced mass the stretch of a bond to one of its atoms is too low, by up to about half where that atom is much the lighter. Reactants and products are each at their lowest found, and apart, from runs that aren't among those timed here. Atoms count as bonded within 1.22 times the sum of their covalent radii plus 0.1 Å, and hollows of different stacking aren't told apart.", "search": "The learned potential PET-MAD began 18 scans and 40 guesses with the bonds half made, and refined the lowest, which it also tried at 24 other places. Another learned potential climbed from 32 copies of the lowest tops. DFT tried 2 of the lowest paths, and a lower one may exist. Moves between sites and conformers are taken to be faster than the step. One calculator jumped between all these structures, which is the likely cause of any warning on its trajectory's energy.", "known_errors": ["Against 15 barriers of small molecules on Ru, Rh, Ir and NiAl, derived from measurements (three are those of functionals that match molecular beams, one of them RPBE), the mean absolute error was 0.41 eV (46% of the mean size) in rev-vdW-DF2, 0.50 (55%) in r²SCAN+rVV10, 0.35 (39%) in optB88-vdW and 0.16 (18%) in RPBE. On average rev-vdW-DF2 put the 7 from the gas 0.56 eV (77%) too low, the 5 splittings on the surface 0.29 eV (31%) too low and the 3 recombinations 0.28 eV (22%) too high. In rev-vdW-DF2, 29 differences between them of over 0.2 eV (0.87 on average) were 58% off, and 86% had the right sign. So rev-vdW-DF2 missed our pass mark (0.2 eV and 25%, with differences under 50% off and 85% right in sign). RPBE met it. Trends between faces are barely tested. No measured case had a halogen, a precursor or a large ligand, or was on Mo or a silicide.", "A random 162 steps were searched again on PET-MAD alone, about three times as hard and from another seed. In rev-vdW-DF2 its top was over 0.1 eV lower (about 14% of a typical barrier) in 24, and that much higher in 11. Only 10 of the lower ones were converged saddles that lead to the products, and those were at most 0.5 eV lower.", "As a test of the program alone, VASP made r²SCAN+rVV10 single points on the same structures for 1099 steps of smaller fragments without spin. Its barriers differed from our DFT code's by a mean 0.004 eV (0.6% of their mean size), and by at most 0.03."], "outcome": "The top is a saddle that was converged on DFT's forces, with a negative curvature along its mode. DFT relaxations from its two sides gave the structures before and after it. Those could stop at 0.05 eV/Å, so either may be a shelf and no true minimum.", "top_above_the_reactants_eV": {"rev-vdW-DF2": 0.75, "r²SCAN+rVV10": 0.71, "optB88-vdW": 0.79, "RPBE": 0.69, "range": "0.10 eV, 14% of their mean size (0.08 eV without RPBE)"}, "reaction_energy_eV": {"rev-vdW-DF2": 0.06, "r²SCAN+rVV10": -0.02, "optB88-vdW": 0.1, "RPBE": 0.01, "range": "0.12 eV, of values near zero (0.12 eV without RPBE)", "signs": "too near zero to tell"}, "rates": {"about": "By transition-state theory, at kT/h over the highest in free energy of the top and the two sides, with no tunnelling, diffusion or count of equivalent paths. Where two fragments meet, a constant is per site, and is to be multiplied by both coverages. The adsorbate's atoms vibrate harmonically on a rigid slab, with imaginary modes and those under 50 cm⁻¹ raised to that, which understates the entropy of what is loosely bound.", "°C": [200, 300, 400], "forward": {"rev-vdW-DF2_zero_point_change_to_the_top_eV": -0.16, "rev-vdW-DF2_prefactor_over_the_top_at_300_°C_per_s": "2.1e+13", "log10_rate_constant_per_s": {"rev-vdW-DF2": [7.0, 8.1, 9.0], "r²SCAN+rVV10": [7.4, 8.5, 9.3], "optB88-vdW": [6.5, 7.8, 8.7], "RPBE": [7.6, 8.6, 9.4], "range": [1.1, 0.8, 0.7], "range_without_RPBE": [0.9, 0.7, 0.6]}}, "backward": {"rev-vdW-DF2_zero_point_change_to_the_top_eV": -0.01, "rev-vdW-DF2_prefactor_over_the_top_at_300_°C_per_s": "7.5e+12", "log10_rate_constant_per_s": {"rev-vdW-DF2": [5.6, 6.9, 7.8], "r²SCAN+rVV10": [5.2, 6.6, 7.6], "optB88-vdW": [5.6, 6.9, 7.9], "RPBE": [5.7, 7.0, 7.9], "range": [0.5, 0.4, 0.3], "range_without_RPBE": [0.4, 0.3, 0.3]}}}, "in_rev-vdW-DF2": {"apart": {"CH3NCH*": "C to 2 Ru; N to 2 Ru", "CH3NC*": "C to 3 Ru; N to 1 Ru", "H*": "H to 3 Ru"}, "along_the_path": {"before": {"eV_against_the_top_on_the_structures_mesh": -0.66, "parting_C1–H2_Å": 1.1, "bonded": "C to 2 Ru; N to 2 Ru"}, "top": {"eV_against_the_top_on_the_structures_mesh": 0.0, "parting_C1–H2_Å": 1.48, "bonded": "C to 3 Ru; H to 1 Ru; N to 1 Ru"}, "after": {"eV_against_the_top_on_the_structures_mesh": -0.69, "parting_C1–H2_Å": 3.12, "bonded": "C to 3 Ru; H to 3 Ru; N to 1 Ru"}}, "at_the_top": {"bonds_to_the_slab_Å": {"C1–Ru(s)": [2.04, 2.07, 2.13], "H2–Ru(s)": [1.7], "N3–Ru(s)": [2.18]}, "own_bonds_Å": {"C1–N3": 1.31, "N3–C4": 1.45, "C4–H5": 1.1, "C4–H6": 1.11, "C4–H7": 1.1}, "bader_charge_e": -0.53, "bader_charges_e": {"C1": 0.17, "H2": -0.04, "N3": -1.07, "C4": 0.34, "H5": 0.03, "H6": 0.01, "H7": 0.03}, "work_function_eV": {"clean": 5.3, "with_it": 4.82}, "d_band_centre_of_the_bonded_atoms_when_clean_eV": -1.46, "largest_move_of_a_slab_atom_Å": 0.1, "wavenumbers_cm-1": "712i 82 131 165 245 281 299 414 510 694 920 1051 1104 1337 1405 1424 1429 1742 2854 2958 3032", "structure_Å": "C1 0.00 0.00 1.37; H2 0.05 1.43 1.76; N3 -0.84 -0.66 2.13; C4 -1.64 -0.05 3.18; H5 -1.02 0.06 4.09; H6 -2.02 0.95 2.88; H7 -2.49 -0.71 3.41; Ru(s) -1.46 -0.82 0.05; Ru(s) 1.36 -0.81 0.08; Ru(s) -0.06 1.61 0.07"}}, "run_times": ["a search for a fragment's poses with the learned potential PET-MAD (71 atoms): 328 s on 16 vCPUs (AMD EPYC).", "a search for a step's saddles with the learned potential PET-MAD (71 atoms): 806 s on 16 vCPUs (AMD EPYC).", "rev-vdW-DF2 search for a saddle and its ends in our DFT code, with the learned potential PET-MAD choosing the steps (71 atoms): 722 s on 16 vCPUs (AMD EPYC).", "rev-vdW-DF2 relaxation of a slab in our DFT code (64 atoms): 29 s on 16 vCPUs (AMD EPYC).", "rev-vdW-DF2 single point on a slab in our DFT code, with a search for lower electronic states, 3 runs (64 to 71 atoms): 16 to 337 s each on 16 vCPUs (AMD EPYC).", "r²SCAN+rVV10 single point on a slab in our DFT code, with a search for lower electronic states, 2 runs (64 to 71 atoms): 130 to 225 s each on 16 vCPUs (AMD EPYC).", "optB88-vdW single point on a slab in our DFT code, with a search for lower electronic states, 2 runs (64 to 71 atoms): 32 to 47 s each on 16 vCPUs (AMD EPYC).", "RPBE single point on a slab in our DFT code, with a search for lower electronic states, 2 runs (64 to 71 atoms): 24 to 41 s each on 16 vCPUs (AMD EPYC).", "searches for saddles and their ends with a learned potential, and not DFT (71 atoms): 14 s on one shared H100.", "rev-vdW-DF2 force constants of an adsorbate by finite differences in our DFT code, 2 runs (71 atoms): 238 to 342 s each on 16 vCPUs (AMD EPYC)."]}